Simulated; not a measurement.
{"formula": "Li10N3I", "space_group": "P-6m2", "property": "relaxed structure and formation energy", "method": {"name": "r²SCAN", "program": "dft", "known_error": "On compounds other than oxides and halides in our tests, it missed measured formation enthalpies by 0.06 eV per atom and volumes by 1.6% on average. Its competing phases and elements may have used any of our builds. Put on one zero, their energies agreed within 0.13 meV per atom in nine of ten, but about one magnetic run in fifty ended in another state."}, "notes": ["A learned potential took the relaxation's first steps, and DFT finished it. No distortion of lower symmetry was looked for, except any that an order of spins or orbitals brings, so the crystal may be unstable against one.", "The values with spin–orbit coupling rest on a further run, with no atom moved. All the others leave it out.", "The hull is built from a list of measured and predicted phases of these elements, in the same method. Most of those were relaxed by a learned potential and then loosely by DFT, which in a few left the potential's cell as it was.", "A label such as Li1 counts that element's sites, in the structure's order.", "The formation energy is relative to bcc Li, N₂ molecules and solid I₂.", "Our list of phases has no other structure of this formula, so none was compared.", "The gap in r²SCAN is typically 20 to 30% too narrow, by our tests."], "values": {"formation_energy_eV_per_atom": -0.598, "energy_above_hull_meV_per_atom": 0, "cohesive_energy_eV_per_atom": 2.84, "band_gap_eV": 1.91, "gap_is_direct": false, "least_direct_gap_eV": 2.18, "density_g_per_cm3": 2.12, "volume_Å3_per_atom": 13.35, "magnetic_order": "none", "formation_energy_with_spin_orbit_eV_per_atom": -0.596, "band_gap_with_spin_orbit_eV": 1.9, "least_direct_gap_with_spin_orbit_eV": 2.18, "dimensions_of_bonding": 3, "is_polar": false, "nearest_neighbours_Å": {"Li–N": 1.96, "Li–I": 2.95}, "neighbours": {"Li1": "3 N at 2.03 Å [LiN₃ trigonal plane]", "Li2": "2 N at 2.05 Å, 7 Li (1 at 2.08, 2 at 2.59 and 4 at 2.84 Å) and 2 I at 2.95 Å", "Li3": "2 N at 1.98 Å (162° apart), 8 Li (2 at 2.51, 2 at 2.59 and 4 at 2.78 Å) and 2 I at 3.45 Å", "Li4": "2 N at 1.96 Å (179° apart)", "N": "7 Li at 1.96 to 2.05 Å [NLi₇ pentagonal bipyramid]", "I": "12 Li (6 at 2.95 and 6 at 3.45 Å)"}, "lowest_mixture_of_other_formulas": [{"formula": "Li7N2I", "space_group": "Cm", "share_of_atoms": 0.714, "formation_energy_eV_per_atom": -0.652, "structure_is_from": "the Materials Project"}, {"formula": "Li3N", "space_group": "P6/mmm", "share_of_atoms": 0.286, "formation_energy_eV_per_atom": -0.446, "structure_is_from": "the Materials Project"}], "energy_above_that_mixture_meV_per_atom": -5}, "structure": {"cell": {"a": 7.428, "c": 3.911}, "sites": [["Li", "1a", 0, 0, 0], ["Li", "3j", 0.1614, 0.8386, 0], ["Li", "3j", 0.5542, 0.4458, 0], ["Li", "3k", 0.8411, 0.1589, 0.5], ["N", "3j", 0.8422, 0.1578, 0], ["I", "1d", "1/3", "2/3", 0.5]], "relaxed_in": "r²SCAN", "before_relaxation": {"source": "a calculated one, made by putting other elements into a structure from the Materials Project or the Crystallography Open Database and relaxing it with the learned potential PET-OMat", "space_group": "P-6m2", "cell": {"a": 7.47, "c": 3.914}, "sites": [["Li", "1a", 0, 0, 0], ["Li", "3j", 0.1617, 0.8383, 0], ["Li", "3j", 0.5546, 0.4454, 0], ["Li", "3k", 0.842, 0.158, 0.5], ["N", "3j", 0.8423, 0.1577, 0], ["I", "1d", "1/3", "2/3", 0.5]]}}, "notes_on_the_results": {"notes": ["Through its 2 to 3 N and 0 to 2 I, each Li shares faces with 0 to 2 Li, edges with 0 to 4 Li, and corners with 12 to 22 Li (Li–N/I–Li 69 to 179°).", "The relaxed crystal is itself among the listed phases, one built by analogy with a form of Li₁₀N₃Br.", "No moments survive from a start with parallel spins.", "The band gap is indirect, from H to A. The least direct gap lies at A."]}, "run_times": {"relaxation_and_ground_state": ["The learned potential PET-MAD, first guess at the structure, which DFT may not use (14 atoms): 13 s on 4 vCPUs (AMD EPYC).", "r²SCAN single point, 3 runs (14 atoms): from 3 s (45 k-points) to 13 s (250 k-points) on 4 vCPUs (AMD EPYC), summing to 27 s.", "r²SCAN relaxation (14 atoms, 54 k-points, 4 steps): 11 s on 4 vCPUs (AMD EPYC).", "r²SCAN single point with band energies, 3 runs (14 atoms, 54 k-points): from 5 s (bands at 19 k-points) to 15 s (bands at 55 k-points) on 4 vCPUs (AMD EPYC), summing to 29 s.", "r²SCAN+SOC single point with band energies (14 atoms, 45 k-points, bands at 9 k-points): 6 s on 16 vCPUs (AMD EPYC).", "Together these used 6.9 vCPU-minutes."]}}